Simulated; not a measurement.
{"material": "an amorphous solid of 58.1% CaO, 27.1% Al₂O₃, 7.9% SiO₂, 6.9% MgO by moles", "nominal_atomic_percent": {"Al": 18.74, "Ca": 20.09, "Mg": 2.39, "O": 56.05, "Si": 2.73}, "how_its_cells_were_made": "The learned potential PET-MAD-S 1.6 cooled 6 melts of about 99 atoms (starting temperature 3300 to 3800 K) at 72 to 84 K/ps, with its pressure corrected to DFT's, to 45% of their starting temperature, and then to 300 K in a few ps. VASP, in r²SCAN+rVV10 without spin, then relaxed each glass's atoms and volume at 0 K. Springs kept the hot anions from pairing. So fast a quench leaves more disorder than a real glass has, and the composition may really crystallise or unmix.", "cell": "Number 3 of 6. One cell's values scatter about the glass's.", "atoms_in_the_cell": {"Al": 18, "Ca": 20, "Mg": 2, "O": 55, "Si": 3}, "structure": {"method": "A learned potential's quench, last relaxed in r²SCAN+rVV10 by our DFT code.", "cubic_cell_side_angstrom": 10.788, "positions_angstrom": {"Al": [[10.38, 10.4, 9.1], [8.23, 2.92, 1.7], [5.94, 3.05, 10.09], [2.37, 7.64, 5.84], [10.27, 3.86, 10.77], [3.2, 8.62, 0.14], [9.13, 3.47, 4.68], [9.49, 0.56, 6.05], [9.4, 5.93, 6.53], [4.68, 5.92, 10.03], [8.4, 1.99, 9.99], [4.65, 6.61, 2.12], [7.83, 10.35, 2.11], [6.39, 6.62, 7.37], [7.7, 7.55, 2.2], [3.15, 3.49, 9.29], [1.56, 5.69, 0.25], [8.19, 9.55, 10.37]], "Ca": [[5.68, 8.71, 4.43], [8.37, 8.67, 7.34], [2.96, 0.5, 9.49], [1.51, 4.57, 5.4], [2.93, 10.19, 3.26], [0.4, 0.6, 1.27], [4.21, 8.73, 7.55], [1.73, 10.57, 6.45], [0.55, 7.12, 8.49], [8.19, 5.82, 10.08], [10.23, 5.16, 2.56], [10.59, 8.09, 0.79], [5.11, 0.71, 1.18], [6.39, 0.28, 7.67], [7.37, 3.5, 6.96], [9.87, 8.71, 4.15], [3.02, 3.22, 1.96], [3.91, 2.06, 6.04], [0.18, 2.79, 7.66], [5.85, 4.43, 3.78]], "Mg": [[5.85, 8.52, 10.24], [0.78, 1.79, 4.27]], "O": [[8.85, 0.36, 9.63], [1.54, 6.8, 4.52], [10.76, 3.59, 4.07], [7.66, 7.76, 0.4], [8.06, 6.2, 7.8], [3.08, 5.1, 10.08], [6.75, 10.15, 0.71], [8.84, 4.48, 0.95], [4.57, 7.25, 0.46], [7.06, 2.36, 0.48], [4.27, 4.98, 2.22], [3.29, 6.31, 6.62], [9.71, 8.75, 9.38], [6.87, 2.26, 8.79], [3.32, 8.98, 5.24], [8.07, 3.58, 3.29], [1.81, 2.49, 9.08], [1.4, 6.23, 1.99], [4.12, 9.3, 9.63], [6.19, 2.16, 5.26], [3.96, 3.9, 7.75], [0.97, 10.5, 10.11], [6.22, 8.08, 6.46], [5.8, 5.22, 6.45], [10.68, 5.73, 10.28], [7.03, 9.36, 8.99], [4.28, 2.46, 10.32], [1.71, 2.17, 5.93], [7.47, 1.09, 2.92], [8.01, 10.5, 6.21], [9.18, 2.31, 6.01], [9.79, 7.55, 6.07], [6.23, 6.8, 2.87], [3.31, 10.09, 1.11], [7.63, 9.03, 3.22], [3.99, 0.29, 7.39], [10.55, 0.3, 7.5], [1.07, 3.96, 0.82], [9.35, 7.12, 2.54], [6.0, 4.77, 10.14], [9.39, 3.31, 9.28], [1.06, 8.75, 2.77], [1.94, 1.39, 2.79], [5.32, 6.9, 8.74], [9.3, 9.96, 1.21], [5.2, 2.41, 2.81], [3.48, 7.7, 2.86], [5.18, 0.05, 3.78], [10.63, 0.1, 4.77], [3.81, 4.21, 5.15], [8.51, 4.86, 5.5], [0.1, 5.15, 7.09], [9.6, 2.15, 0.8], [1.77, 8.45, 7.26], [1.88, 7.5, 10.56]], "Si": [[6.07, 1.42, 3.8], [1.88, 7.38, 3.02], [4.19, 4.96, 6.52]]}}, "density": {"method": "The volume that VASP's r²SCAN+rVV10 gave after the learned potential's quench.", "known_error": "It was 4% from the measured density (root mean square) in 45 oxide glasses and dense films.", "g_per_cm3": 3.04}, "thermal_conductivity": {"method": "Calculated by the harmonic theory of Allen and Feldman, in r²SCAN+rVV10 without spin, by our plane-wave PAW DFT code. That relaxed the cell's atoms again at its volume, to 0.003 eV/Å, and found its force constants by perturbation theory, at 500 eV and Γ. They were interpolated to 4×4×4 wavevectors, with the long-ranged forces of the Born charges. A mode's diffusivity sums its couplings to the others by the heat flux, and we gave that sum's delta function a Gaussian's standard deviation of 1.2 meV, which is four spacings of the lower half of the modes. The modes have Bose–Einstein statistics, and the structure is frozen at every temperature. Anharmonicity, the long free paths of sound waves, any electrons' heat and a film's interfaces are left out.", "known_error": "It usually reads low, and it failed its check on films. For about 55 bulk oxide glasses at room temperature, it gave a median 0.8 of the measured value, and 0.65 to 1.1 for eight in ten. About a quarter of those were measured as diffusivities, which we multiplied by our own heat capacities. For 19 oxide and nitride films the median was 0.8 too, but that range was 0.5 to 1.6, and it predicted the changes between one laboratory's films no better than assuming none. In–Zn and In–Ga–Zn oxides read 0.45 to 0.75, and no oxide of Hf or Zr could be checked. Other temperatures are nearly unchecked, and the cold values can be much lower still, as Si₃N₄'s was at 100 K.", "at_300_k_w_per_m_k": 1.09, "along_x_y_and_z_at_300_k_w_per_m_k": [1.08, 1.17, 1.03], "by_temperature_w_per_m_k": {"100 K": 0.552, "150 K": 0.779, "200 K": 0.928, "250 K": 1.03, "300 K": 1.09, "400 K": 1.18, "500 K": 1.22, "600 K": 1.25}}, "dielectric_response": {"method": "Perturbation theory in r²SCAN+rVV10 by our DFT code, on a shifted 2×2×2 mesh, with the ions' part from the harmonic modes at Γ. One soft mode can dominate that part in a cell.", "known_error": "These weren't themselves checked against measurements. In 356 oxide cells both constants were a median 2% above those of a method in VASP, whose static constant erred by about 25% against measured oxides. That one was 1.6 to 1.8 times too high for five of nine films with much La or Zr, and only 0.4 to 0.6 of the four highest measured constants, those of Nb₂O₅, SrTa₂O₆, LaLuO₃ and a bismuth borate.", "electronic_dielectric_constant": 2.96, "static_dielectric_constant": 12.3, "mean_born_charges_e": {"Al": 2.58, "Ca": 2.33, "Mg": 1.87, "O": -1.93, "Si": 3.01}}, "run_times": ["r²SCAN+rVV10 relaxation, perturbation theory with a field and Allen–Feldman sums in our DFT code (98 atoms): 460 s on 16 vCPUs (AMD EPYC)."]}